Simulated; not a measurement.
{"material": "amorphous Nd₀.₆Si₀.₄O₁.₇ on 4H-SiC", "family": "amorphous insulators on GaN and silicon carbide", "design": {"channel": "4H-SiC", "host": "Nd", "guest": "Si", "share": 0.4, "nitrogen": 0}, "what": "one periodic stack of amorphous Nd₀.₆Si₀.₄O₁.₇ and 4H-SiC(0001), with two interfaces", "formula": "Nd22C120H24O75Si135", "method": "Quenched from the melt with the learned potential PET-MAD, and partly relaxed in r²SCAN (our DFT code) with the channel's inner planes held. The barriers use this stack's line-up, HSE06 edges for the channel, and dielectric-dependent PBE0 edges for the vibrating glass. The channel is two mirrored halves, whose backs are capped with hydrogen and face each other across a gap.", "check_against_measurements": {"summary": "Barriers for holes were compared with 18 photoemission values from three groups, mostly of simple oxides on GaN. A change of insulator within one group's values was 0.63 eV off, against 1.03 eV for predicting no change, but among the metal oxides alone it was hardly better than predicting no change. Barriers for electrons failed the same check (1.6 eV off, no better than no change), and oxynitrides, the interface's own dipole and the other properties are unchecked.", "properties": {"barrier for holes": {"bar": "missed, with an error in a change of 0.63 eV, where 0.5 was allowed and predicting no change gives 1.03", "least_change_taken_as_resolved": "0.65 eV"}}, "failed": {"barrier for electrons": "an error in a change of 1.63 eV, against a bar of 0.50 and 1.60 for predicting no change"}}, "known_limit": "Against 12 measured cases on GaN and SiC, ten of this method's conduction edges were within about 0.8 eV, as often high as low. MgO's was about 3 eV too low, and that of an oxide of Al and Ti 1.5 eV too high. So a change in the barrier for electrons between insulators was no better than predicting none. Where our DFT code holds a lanthanide's 4f shell in the core, it uses pslibrary's PAW files with an added f projector. That projector was set by agreement with VASP, so a repeat in VASP isn't wholly independent.", "caveats": ["The learned potential treated Nd as La. DFT has Nd with its 4f shell in the core, so the edges leave out any 4f levels.", "By our own rule, a cell is partly crystallised if its cations' strongest Bragg peak is over half a perfect crystal's. Glassy ones have 0.15 to 0.4 of it, and some lie between.", "The hybrid's gaps of these glasses can miss those of real films by about 2 eV either way. Silica's is 9.9 eV against a measured 8.9 (Afanas'ev and Stesmans, 2000), and MgO's barriers on GaN are 2.3 eV for holes and 0.1 for electrons, against a measured 1.2 and 2.8 (Supardan and colleagues, 2019)."], "quench_ps": 13.8, "partly_crystallised": false, "strongest_bragg_peak_of_the_cations": 0.244, "barriers_ev": {"electrons": 0.654, "holes": 2.734}, "r2scan_gap_at_one_k_point_ev": 2.356, "largest_force_left_ev_angstrom": 0.103, "structure_from_learned_potential": {"lattice_angstrom": [[9.228, 5.328, 0.0], [-9.228, 5.328, 0.0], [0.0, 0.0, 46.654]], "sites_fractional": [["Si", 0.9988, 0.5058, 0.5866], ["Si", 0.1658, 0.8349, 0.588], ["Si", 0.9915, 0.9917, 0.5898], ["Si", 0.161, 0.3331, 0.5892], ["Si", 0.3317, 0.6655, 0.5852], ["Si", 0.3392, 0.1699, 0.5892], ["Si", 0.4974, 0.4994, 0.5866], ["Si", 0.6628, 0.8292, 0.5849], ["Si", 0.5029, 0.9997, 0.589], ["Si", 0.6698, 0.3349, 0.5885], ["Si", 0.8257, 0.6603, 0.5869], ["Si", 0.8329, 0.1685, 0.5874], ["C", 0.1682, 0.67, 0.5736], ["C", 0.3355, 0.0013, 0.5753], ["C", 0.1637, 0.1635, 0.5768], ["C", 0.3298, 0.4969, 0.574], ["C", 0.4984, 0.833, 0.5731], ["C", 0.5019, 0.3357, 0.5746], ["C", 0.6623, 0.664, 0.5727], ["C", 0.8308, 0.9986, 0.5746], ["C", 0.6657, 0.1662, 0.5745], ["C", 0.8313, 0.4992, 0.5729], ["C", 0.9963, 0.8302, 0.5748], ["C", 0.9986, 0.3354, 0.5741], ["Si", 0.1669, 0.6675, 0.5332], ["Si", 0.3339, 0.0005, 0.5342], ["Si", 0.1659, 0.1657, 0.5348], ["Si", 0.3324, 0.4988, 0.5333], ["Si", 0.4996, 0.8338, 0.5329], ["Si", 0.5004, 0.3338, 0.5338], ["Si", 0.6658, 0.6657, 0.5327], ["Si", 0.8334, 1.0, 0.5336], ["Si", 0.6663, 0.1667, 0.5338], ["Si", 0.8327, 0.4995, 0.5332], ["Si", 0.9996, 0.8331, 0.5339], ["Si", 0.9997, 0.3336, 0.5337], ["C", 0.1667, 0.5, 0.52], ["C", 0.3333, 0.8333, 0.52], ["C", 0.1667, 1.0, 0.52], ["C", 0.3333, 0.3333, 0.52], ["C", 0.5, 0.6667, 0.52], ["C", 0.5, 0.1667, 0.52], ["C", 0.6667, 0.5, 0.52], ["C", 0.8333, 0.8333, 0.52], ["C", 0.6667, 1.0, 0.52], ["C", 0.8333, 0.3333, 0.52], ["C", 0.0, 0.6667, 0.52], ["C", 0.0, 0.1667, 0.52], ["Si", 0.1667, 0.5, 0.4795], ["Si", 0.3333, 0.8333, 0.4795], ["Si", 0.1667, 1.0, 0.4795], ["Si", 0.3333, 0.3333, 0.4795], ["Si", 0.5, 0.6667, 0.4795], ["Si", 0.5, 0.1667, 0.4795], ["Si", 0.6667, 0.5, 0.4795], ["Si", 0.8333, 0.8333, 0.4795], ["Si", 0.6667, 1.0, 0.4795], ["Si", 0.8333, 0.3333, 0.4795], ["Si", 0.0, 0.6667, 0.4795], ["Si", 0.0, 0.1667, 0.4795], ["C", 0.1667, 0.6667, 0.4659], ["C", 0.3333, 0.0, 0.4659], ["C", 0.1667, 0.1667, 0.4659], ["C", 0.3333, 0.5, 0.4659], ["C", 0.5, 0.8333, 0.4659], ["C", 0.5, 0.3333, 0.4659], ["C", 0.6667, 0.6667, 0.4659], ["C", 0.8333, 0.0, 0.4659], ["C", 0.6667, 0.1667, 0.4659], ["C", 0.8333, 0.5, 0.4659], ["C", 0.0, 0.8333, 0.4659], ["C", 0.0, 0.3333, 0.4659], ["Si", 0.1667, 0.6667, 0.4255], ["Si", 0.3333, 0.0, 0.4255], ["Si", 0.1667, 0.1667, 0.4255], ["Si", 0.3333, 0.5, 0.4255], ["Si", 0.5, 0.8333, 0.4255], ["Si", 0.5, 0.3333, 0.4255], ["Si", 0.6667, 0.6667, 0.4255], ["Si", 0.8333, 0.0, 0.4255], ["Si", 0.6667, 0.1667, 0.4255], ["Si", 0.8333, 0.5, 0.4255], ["Si", 0.0, 0.8333, 0.4255], ["Si", 0.0, 0.3333, 0.4255], ["C", 1.0, 0.5, 0.4121], ["C", 0.1667, 0.8333, 0.4121], ["C", 0.0, 0.0, 0.4121], ["C", 0.1667, 0.3333, 0.4121], ["C", 0.3333, 0.6667, 0.4121], ["C", 0.3333, 0.1667, 0.4121], ["C", 0.5, 0.5, 0.4121], ["C", 0.6667, 0.8333, 0.4121], ["C", 0.5, 1.0, 0.4121], ["C", 0.6667, 0.3333, 0.4121], ["C", 0.8333, 0.6667, 0.4121], ["C", 0.8333, 0.1667, 0.4121], ["Si", 1.0, 0.5, 0.3715], ["Si", 0.1667, 0.8333, 0.3715], ["Si", 0.0, 0.0, 0.3715], ["Si", 0.1667, 0.3333, 0.3715], ["Si", 0.3333, 0.6667, 0.3715], ["Si", 0.3333, 0.1667, 0.3715], ["Si", 0.5, 0.5, 0.3715], ["Si", 0.6667, 0.8333, 0.3715], ["Si", 0.5, 1.0, 0.3715], ["Si", 0.6667, 0.3333, 0.3715], ["Si", 0.8333, 0.6667, 0.3715], ["Si", 0.8333, 0.1667, 0.3715], ["C", 0.1667, 0.6667, 0.358], ["C", 0.3333, 0.0, 0.358], ["C", 0.1667, 0.1667, 0.358], ["C", 0.3333, 0.5, 0.358], ["C", 0.5, 0.8333, 0.358], ["C", 0.5, 0.3333, 0.358], ["C", 0.6667, 0.6667, 0.358], ["C", 0.8333, 0.0, 0.358], ["C", 0.6667, 0.1667, 0.358], ["C", 0.8333, 0.5, 0.358], ["C", 0.0, 0.8333, 0.358], ["C", 0.0, 0.3333, 0.358], ["H", 0.1667, 0.6667, 0.3351], ["H", 0.3333, 0.0, 0.3351], ["H", 0.1667, 0.1667, 0.3351], ["H", 0.3333, 0.5, 0.3351], ["H", 0.5, 0.8333, 0.3351], ["H", 0.5, 0.3333, 0.3351], ["H", 0.6667, 0.6667, 0.3351], ["H", 0.8333, 0.0, 0.3351], ["H", 0.6667, 0.1667, 0.3351], ["H", 0.8333, 0.5, 0.3351], ["H", 0.0, 0.8333, 0.3351], ["H", 0.0, 0.3333, 0.3351], ["Si", 0.0011, 0.5065, 0.9999], ["Si", 0.1659, 0.8338, 0.0017], ["Si", 0.0008, 0.9984, 0.9989], ["Si", 0.1634, 0.3301, 0.9994], ["Si", 0.3342, 0.6646, 0.9998], ["Si", 0.3339, 0.1664, 0.0019], ["Si", 0.4999, 0.5012, 0.9993], ["Si", 0.6709, 0.8377, 0.9993], ["Si", 0.4957, 0.9972, 0.0009], ["Si", 0.671, 0.3357, 0.0008], ["Si", 0.829, 0.6659, 0.0004], ["Si", 0.8296, 0.1684, 0.0003], ["C", 0.1693, 0.6689, 0.0136], ["C", 0.3323, 0.9996, 0.0149], ["C", 0.1665, 0.1654, 0.0132], ["C", 0.3317, 0.4971, 0.0132], ["C", 0.5011, 0.8335, 0.0129], ["C", 0.5023, 0.3348, 0.0128], ["C", 0.6642, 0.6684, 0.0135], ["C", 0.8362, 0.0044, 0.0128], ["C", 0.6632, 0.1654, 0.0135], ["C", 0.8332, 0.5013, 0.014], ["C", 0.9985, 0.8321, 0.0135], ["C", 0.9977, 0.3351, 0.0127], ["Si", 0.1671, 0.6669, 0.0541], ["Si", 0.333, 0.9997, 0.0548], ["Si", 0.1663, 0.1663, 0.0539], ["Si", 0.3331, 0.4995, 0.0537], ["Si", 0.5002, 0.8331, 0.0538], ["Si", 0.5006, 0.3341, 0.054], ["Si", 0.6659, 0.6671, 0.0538], ["Si", 0.834, 0.0009, 0.0537], ["Si", 0.6661, 0.1664, 0.0543], ["Si", 0.8334, 0.5002, 0.0542], ["Si", 0.9996, 0.8332, 0.054], ["Si", 0.9996, 0.3336, 0.0537], ["C", 0.1667, 0.5, 0.0673], ["C", 0.3333, 0.8333, 0.0673], ["C", 0.1667, 1.0, 0.0673], ["C", 0.3333, 0.3333, 0.0673], ["C", 0.5, 0.6667, 0.0673], ["C", 0.5, 0.1667, 0.0673], ["C", 0.6667, 0.5, 0.0673], ["C", 0.8333, 0.8333, 0.0673], ["C", 0.6667, 1.0, 0.0673], ["C", 0.8333, 0.3333, 0.0673], ["C", 0.0, 0.6667, 0.0673], ["C", 0.0, 0.1667, 0.0673], ["Si", 0.1667, 0.5, 0.1079], ["Si", 0.3333, 0.8333, 0.1079], ["Si", 0.1667, 1.0, 0.1079], ["Si", 0.3333, 0.3333, 0.1079], ["Si", 0.5, 0.6667, 0.1079], ["Si", 0.5, 0.1667, 0.1079], ["Si", 0.6667, 0.5, 0.1079], ["Si", 0.8333, 0.8333, 0.1079], ["Si", 0.6667, 1.0, 0.1079], ["Si", 0.8333, 0.3333, 0.1079], ["Si", 0.0, 0.6667, 0.1079], ["Si", 0.0, 0.1667, 0.1079], ["C", 0.1667, 0.6667, 0.1215], ["C", 0.3333, 0.0, 0.1215], ["C", 0.1667, 0.1667, 0.1215], ["C", 0.3333, 0.5, 0.1215], ["C", 0.5, 0.8333, 0.1215], ["C", 0.5, 0.3333, 0.1215], ["C", 0.6667, 0.6667, 0.1215], ["C", 0.8333, 0.0, 0.1215], ["C", 0.6667, 0.1667, 0.1215], ["C", 0.8333, 0.5, 0.1215], ["C", 0.0, 0.8333, 0.1215], ["C", 0.0, 0.3333, 0.1215], ["Si", 0.1667, 0.6667, 0.1619], ["Si", 0.3333, 0.0, 0.1619], ["Si", 0.1667, 0.1667, 0.1619], ["Si", 0.3333, 0.5, 0.1619], ["Si", 0.5, 0.8333, 0.1619], ["Si", 0.5, 0.3333, 0.1619], ["Si", 0.6667, 0.6667, 0.1619], ["Si", 0.8333, 0.0, 0.1619], ["Si", 0.6667, 0.1667, 0.1619], ["Si", 0.8333, 0.5, 0.1619], ["Si", 0.0, 0.8333, 0.1619], ["Si", 0.0, 0.3333, 0.1619], ["C", 1.0, 0.5, 0.1753], ["C", 0.1667, 0.8333, 0.1753], ["C", 0.0, 0.0, 0.1753], ["C", 0.1667, 0.3333, 0.1753], ["C", 0.3333, 0.6667, 0.1753], ["C", 0.3333, 0.1667, 0.1753], ["C", 0.5, 0.5, 0.1753], ["C", 0.6667, 0.8333, 0.1753], ["C", 0.5, 1.0, 0.1753], ["C", 0.6667, 0.3333, 0.1753], ["C", 0.8333, 0.6667, 0.1753], ["C", 0.8333, 0.1667, 0.1753], ["Si", 1.0, 0.5, 0.2159], ["Si", 0.1667, 0.8333, 0.2159], ["Si", 0.0, 0.0, 0.2159], ["Si", 0.1667, 0.3333, 0.2159], ["Si", 0.3333, 0.6667, 0.2159], ["Si", 0.3333, 0.1667, 0.2159], ["Si", 0.5, 0.5, 0.2159], ["Si", 0.6667, 0.8333, 0.2159], ["Si", 0.5, 1.0, 0.2159], ["Si", 0.6667, 0.3333, 0.2159], ["Si", 0.8333, 0.6667, 0.2159], ["Si", 0.8333, 0.1667, 0.2159], ["C", 0.1667, 0.6667, 0.2294], ["C", 0.3333, 0.0, 0.2294], ["C", 0.1667, 0.1667, 0.2294], ["C", 0.3333, 0.5, 0.2294], ["C", 0.5, 0.8333, 0.2294], ["C", 0.5, 0.3333, 0.2294], ["C", 0.6667, 0.6667, 0.2294], ["C", 0.8333, 0.0, 0.2294], ["C", 0.6667, 0.1667, 0.2294], ["C", 0.8333, 0.5, 0.2294], ["C", 0.0, 0.8333, 0.2294], ["C", 0.0, 0.3333, 0.2294], ["H", 0.1667, 0.6667, 0.2523], ["H", 0.3333, 0.0, 0.2523], ["H", 0.1667, 0.1667, 0.2523], ["H", 0.3333, 0.5, 0.2523], ["H", 0.5, 0.8333, 0.2523], ["H", 0.5, 0.3333, 0.2523], ["H", 0.6667, 0.6667, 0.2523], ["H", 0.8333, 0.0, 0.2523], ["H", 0.6667, 0.1667, 0.2523], ["H", 0.8333, 0.5, 0.2523], ["H", 0.0, 0.8333, 0.2523], ["H", 0.0, 0.3333, 0.2523], ["O", 0.3363, 0.6564, 0.965], ["O", 0.3205, 0.7234, 0.9083], ["Si", 0.3539, 0.4745, 0.8763], ["Nd", 0.5776, 0.3807, 0.6614], ["O", 0.8977, 0.3422, 0.9213], ["O", 0.3352, 0.3133, 0.6868], ["Si", 0.1154, 0.6127, 0.7101], ["Si", 0.8698, 0.5483, 0.8148], ["Nd", 0.3974, 0.8707, 0.8088], ["Nd", 0.1727, 0.1589, 0.652], ["Nd", 0.5227, 0.6956, 0.931], ["O", 0.9663, 0.8819, 0.8293], ["Si", 0.4753, 0.4678, 0.7662], ["O", 0.0091, 0.2048, 0.6814], ["O", 0.0534, 0.6126, 0.8876], ["O", 0.6829, 0.8522, 0.9645], ["O", 0.6864, 0.3343, 0.9647], ["O", 0.3263, 0.0168, 0.9189], ["O", 0.183, 0.8557, 0.9656], ["O", 0.3415, 0.1497, 0.9662], ["O", 0.401, 0.3022, 0.7519], ["Nd", 0.1477, 0.4781, 0.9339], ["O", 0.3343, 0.7308, 0.7647], ["O", 0.52, 0.9645, 0.6955], ["Nd", 0.9487, 0.7385, 0.6566], ["Nd", 0.1767, 0.2983, 0.72], ["Nd", 0.8423, 0.3278, 0.7677], ["O", 0.7785, 0.5634, 0.841], ["O", 0.8585, 0.1921, 0.8609], ["O", 0.9503, 0.1119, 0.745], ["O", 0.4828, 0.1276, 0.7753], ["O", 0.3619, 0.1881, 0.6238], ["O", 0.1499, 0.3187, 0.9649], ["Nd", 0.8379, 0.6603, 0.7357], ["Si", 0.3279, 0.9986, 0.9525], ["Nd", 0.9671, 0.3709, 0.6548], ["O", 0.9693, 0.5297, 0.7292], ["O", 0.3509, 0.666, 0.6213], ["O", 0.0104, 0.8549, 0.7098], ["Si", 0.4931, 0.6645, 0.635], ["O", 0.2668, 0.044, 0.7349], ["Nd", 0.7553, 0.7564, 0.8614], ["O", 0.2182, 0.5137, 0.8719], ["O", 0.6407, 0.804, 0.6209], ["O", 0.6519, 0.9145, 0.9068], ["O", 0.5092, 0.6197, 0.8752], ["O", 0.7101, 0.9264, 0.8341], ["O", 0.7983, 0.6454, 0.6211], ["Si", 0.0608, 0.8447, 0.8068], ["O", 0.992, 0.8407, 0.7754], ["O", 0.5122, 0.9846, 0.6241], ["O", 0.3067, 0.7999, 0.8567], ["Nd", 0.4935, 0.977, 0.8906], ["O", 0.7591, 0.5735, 0.6867], ["O", 0.8843, 0.8464, 0.9038], ["O", 0.8047, 0.1701, 0.9641], ["O", 0.1526, 0.3388, 0.6242], ["O", 0.3354, 0.492, 0.7607], ["Si", 0.1823, 0.9195, 0.7107], ["O", 0.82, 0.661, 0.9661], ["Nd", 0.3445, 0.2197, 0.8152], ["O", 0.2339, 0.9563, 0.8099], ["O", 0.5931, 0.5911, 0.7455], ["O", 0.4986, 0.7095, 0.6679], ["Si", 0.742, 0.0934, 0.8363], ["Si", 0.4266, 0.1638, 0.7466], ["Nd", 0.5023, 0.3428, 0.9287], ["O", 0.0037, 0.5288, 0.6207], ["O", 0.8032, 0.5143, 0.7825], ["O", 0.1279, 0.1929, 0.8047], ["Si", 0.7899, 0.0166, 0.7317], ["Si", 0.2561, 0.5691, 0.7784], ["O", 0.8368, 0.1686, 0.6225], ["O", 0.4707, 0.9944, 0.9653], ["O", 0.7197, 0.5057, 0.9061], ["O", 0.0068, 0.5261, 0.9654], ["Nd", 0.7335, 0.9953, 0.6567], ["O", 0.5022, 0.4957, 0.9642], ["O", 0.742, 0.1438, 0.7273], ["O", 0.5851, 0.0847, 0.8419], ["O", 0.3076, 0.3434, 0.8541], ["O", 0.0371, 0.6849, 0.8139], ["O", 0.4936, 0.5192, 0.6237], ["O", 0.2186, 0.7883, 0.7175], ["O", 0.0795, 0.6195, 0.6763], ["Nd", 0.9566, 0.7092, 0.9288], ["O", 0.999, 0.9895, 0.9642], ["O", 0.2203, 0.5434, 0.712], ["O", 0.6315, 0.1996, 0.9178], ["O", 0.1657, 0.8368, 0.6231], ["Nd", 0.3303, 0.8422, 0.656], ["O", 0.0864, 0.4434, 0.7762], ["Si", 0.7582, 0.2648, 0.9424], ["Nd", 0.4861, 0.7339, 0.723], ["Nd", 0.087, 0.3563, 0.8284], ["O", 0.8177, 0.1606, 0.8048], ["O", 0.6782, 0.3405, 0.623], ["Nd", 0.8782, 0.0282, 0.9289], ["O", 0.5001, 0.4505, 0.7989], ["O", 0.7528, 0.9147, 0.7039], ["O", 0.6824, 0.9069, 0.7564], ["O", 0.9685, 0.9727, 0.6251], ["O", 0.2357, 0.9773, 0.6785], ["O", 0.5425, 0.2116, 0.7198], ["O", 0.2906, 0.5954, 0.8122], ["Nd", 0.8118, 0.3983, 0.8758], ["Nd", 0.892, 0.9876, 0.7917], ["O", 0.8917, 0.4148, 0.8248], ["Si", 0.6217, 0.1335, 0.7037], ["Si", 0.2216, 0.67, 0.8791], ["O", 0.3382, 0.4235, 0.91], ["O", 0.7059, 0.224, 0.676]]}, "structure_after_r2scan": {"lattice_angstrom": [[9.228, 5.328, 0.0], [-9.228, 5.328, 0.0], [0.0, 0.0, 46.654]], "sites_fractional": [["Si", 0.9991, 0.5052, 0.5867], ["Si", 0.1653, 0.8333, 0.5879], ["Si", 0.9953, 0.9931, 0.5903], ["Si", 0.1607, 0.3332, 0.5889], ["Si", 0.3316, 0.6655, 0.5853], ["Si", 0.3378, 0.1709, 0.5896], ["Si", 0.4982, 0.5001, 0.5868], ["Si", 0.6636, 0.8297, 0.5848], ["Si", 0.5012, 0.9988, 0.589], ["Si", 0.6697, 0.3349, 0.589], ["Si", 0.8269, 0.6612, 0.5872], ["Si", 0.8335, 0.1686, 0.5876], ["C", 0.1684, 0.6692, 0.5735], ["C", 0.3347, 0.0016, 0.5756], ["C", 0.1643, 0.1646, 0.5765], ["C", 0.3305, 0.4974, 0.5742], ["C", 0.4986, 0.8331, 0.5732], ["C", 0.5019, 0.3358, 0.5749], ["C", 0.6631, 0.6645, 0.5729], ["C", 0.8323, 0.9989, 0.5751], ["C", 0.6654, 0.1657, 0.5749], ["C", 0.8313, 0.4992, 0.5732], ["C", 0.9971, 0.8306, 0.5748], ["C", 0.9981, 0.335, 0.574], ["Si", 0.167, 0.6673, 0.5332], ["Si", 0.3338, 0.0006, 0.5343], ["Si", 0.1659, 0.1657, 0.5348], ["Si", 0.3325, 0.4988, 0.5334], ["Si", 0.4995, 0.8338, 0.533], ["Si", 0.5005, 0.334, 0.534], ["Si", 0.6659, 0.6657, 0.5329], ["Si", 0.8337, 1.0, 0.5338], ["Si", 0.6663, 0.1666, 0.5341], ["Si", 0.8327, 0.4995, 0.5334], ["Si", 0.9997, 0.8331, 0.534], ["Si", 0.9994, 0.3335, 0.5337], ["C", 0.1667, 0.5, 0.52], ["C", 0.3333, 0.8333, 0.52], ["C", 0.1667, 1.0, 0.52], ["C", 0.3333, 0.3333, 0.52], ["C", 0.5, 0.6667, 0.52], ["C", 0.5, 0.1667, 0.52], ["C", 0.6667, 0.5, 0.52], ["C", 0.8333, 0.8333, 0.52], ["C", 0.6667, 1.0, 0.52], ["C", 0.8333, 0.3333, 0.52], ["C", 0.0, 0.6667, 0.52], ["C", 0.0, 0.1667, 0.52], ["Si", 0.1667, 0.5, 0.4795], ["Si", 0.3333, 0.8333, 0.4795], ["Si", 0.1667, 1.0, 0.4795], ["Si", 0.3333, 0.3333, 0.4795], ["Si", 0.5, 0.6667, 0.4795], ["Si", 0.5, 0.1667, 0.4795], ["Si", 0.6667, 0.5, 0.4795], ["Si", 0.8333, 0.8333, 0.4795], ["Si", 0.6667, 1.0, 0.4795], ["Si", 0.8333, 0.3333, 0.4795], ["Si", 0.0, 0.6667, 0.4795], ["Si", 0.0, 0.1667, 0.4795], ["C", 0.1667, 0.6667, 0.4659], ["C", 0.3333, 0.0, 0.4659], ["C", 0.1667, 0.1667, 0.4659], ["C", 0.3333, 0.5, 0.4659], ["C", 0.5, 0.8333, 0.4659], ["C", 0.5, 0.3333, 0.4659], ["C", 0.6667, 0.6667, 0.4659], ["C", 0.8333, 0.0, 0.4659], ["C", 0.6667, 0.1667, 0.4659], ["C", 0.8333, 0.5, 0.4659], ["C", 0.0, 0.8333, 0.4659], ["C", 0.0, 0.3333, 0.4659], ["Si", 0.1667, 0.6667, 0.4255], ["Si", 0.3333, 0.0, 0.4255], ["Si", 0.1667, 0.1667, 0.4255], ["Si", 0.3333, 0.5, 0.4255], ["Si", 0.5, 0.8333, 0.4255], ["Si", 0.5, 0.3333, 0.4255], ["Si", 0.6667, 0.6667, 0.4255], ["Si", 0.8333, 0.0, 0.4255], ["Si", 0.6667, 0.1667, 0.4255], ["Si", 0.8333, 0.5, 0.4255], ["Si", 0.0, 0.8333, 0.4255], ["Si", 0.0, 0.3333, 0.4255], ["C", 1.0, 0.5, 0.4121], ["C", 0.1667, 0.8333, 0.4121], ["C", 0.0, 0.0, 0.4121], ["C", 0.1667, 0.3333, 0.4121], ["C", 0.3333, 0.6667, 0.4121], ["C", 0.3333, 0.1667, 0.4121], ["C", 0.5, 0.5, 0.4121], ["C", 0.6667, 0.8333, 0.4121], ["C", 0.5, 1.0, 0.4121], ["C", 0.6667, 0.3333, 0.4121], ["C", 0.8333, 0.6667, 0.4121], ["C", 0.8333, 0.1667, 0.4121], ["Si", 1.0, 0.5, 0.3715], ["Si", 0.1667, 0.8333, 0.3715], ["Si", 0.0, 0.0, 0.3715], ["Si", 0.1667, 0.3333, 0.3715], ["Si", 0.3333, 0.6667, 0.3715], ["Si", 0.3333, 0.1667, 0.3715], ["Si", 0.5, 0.5, 0.3715], ["Si", 0.6667, 0.8333, 0.3715], ["Si", 0.5, 1.0, 0.3715], ["Si", 0.6667, 0.3333, 0.3715], ["Si", 0.8333, 0.6667, 0.3715], ["Si", 0.8333, 0.1667, 0.3715], ["C", 0.1667, 0.6667, 0.358], ["C", 0.3333, 0.0, 0.358], ["C", 0.1667, 0.1667, 0.358], ["C", 0.3333, 0.5, 0.358], ["C", 0.5, 0.8333, 0.358], ["C", 0.5, 0.3333, 0.358], ["C", 0.6667, 0.6667, 0.358], ["C", 0.8333, 0.0, 0.358], ["C", 0.6667, 0.1667, 0.358], ["C", 0.8333, 0.5, 0.358], ["C", 0.0, 0.8333, 0.358], ["C", 0.0, 0.3333, 0.358], ["H", 0.1667, 0.6667, 0.3351], ["H", 0.3333, 0.0, 0.3351], ["H", 0.1667, 0.1667, 0.3351], ["H", 0.3333, 0.5, 0.3351], ["H", 0.5, 0.8333, 0.3351], ["H", 0.5, 0.3333, 0.3351], ["H", 0.6667, 0.6667, 0.3351], ["H", 0.8333, 0.0, 0.3351], ["H", 0.6667, 0.1667, 0.3351], ["H", 0.8333, 0.5, 0.3351], ["H", 0.0, 0.8333, 0.3351], ["H", 0.0, 0.3333, 0.3351], ["Si", 0.0026, 0.506, 0.9992], ["Si", 0.1671, 0.8337, 0.0009], ["Si", 0.0019, 0.9973, 0.9986], ["Si", 0.1642, 0.3293, 0.9988], ["Si", 0.336, 0.6638, 0.9992], ["Si", 0.3353, 0.1662, 0.001], ["Si", 0.502, 0.5009, 0.9988], ["Si", 0.6715, 0.836, 0.999], ["Si", 0.4967, 0.9966, 0.0007], ["Si", 0.6733, 0.3347, 0.0004], ["Si", 0.8306, 0.6654, 0.0], ["Si", 0.83, 0.1663, 0.0002], ["C", 0.1707, 0.6687, 0.013], ["C", 0.333, 0.9995, 0.0144], ["C", 0.168, 0.1653, 0.0127], ["C", 0.333, 0.4964, 0.0128], ["C", 0.502, 0.8329, 0.0126], ["C", 0.5039, 0.334, 0.0122], ["C", 0.6657, 0.6675, 0.0133], ["C", 0.8366, 0.0027, 0.0126], ["C", 0.6642, 0.1645, 0.0134], ["C", 0.8349, 0.5007, 0.0136], ["C", 1.0, 0.8314, 0.0133], ["C", 0.9983, 0.3341, 0.0123], ["Si", 0.1674, 0.6669, 0.0537], ["Si", 0.3329, 0.9996, 0.0545], ["Si", 0.1667, 0.1663, 0.0536], ["Si", 0.3333, 0.4993, 0.0534], ["Si", 0.5003, 0.8329, 0.0535], ["Si", 0.5009, 0.3339, 0.0536], ["Si", 0.666, 0.6669, 0.0536], ["Si", 0.8341, 0.0006, 0.0535], ["Si", 0.6661, 0.1662, 0.0541], ["Si", 0.8337, 0.5001, 0.0539], ["Si", 0.9999, 0.8329, 0.0538], ["Si", 0.9996, 0.3335, 0.0534], ["C", 0.1667, 0.5, 0.0673], ["C", 0.3333, 0.8333, 0.0673], ["C", 0.1667, 1.0, 0.0673], ["C", 0.3333, 0.3333, 0.0673], ["C", 0.5, 0.6667, 0.0673], ["C", 0.5, 0.1667, 0.0673], ["C", 0.6667, 0.5, 0.0673], ["C", 0.8333, 0.8333, 0.0673], ["C", 0.6667, 1.0, 0.0673], ["C", 0.8333, 0.3333, 0.0673], ["C", 0.0, 0.6667, 0.0673], ["C", 0.0, 0.1667, 0.0673], ["Si", 0.1667, 0.5, 0.1079], ["Si", 0.3333, 0.8333, 0.1079], ["Si", 0.1667, 1.0, 0.1079], ["Si", 0.3333, 0.3333, 0.1079], ["Si", 0.5, 0.6667, 0.1079], ["Si", 0.5, 0.1667, 0.1079], ["Si", 0.6667, 0.5, 0.1079], ["Si", 0.8333, 0.8333, 0.1079], ["Si", 0.6667, 1.0, 0.1079], ["Si", 0.8333, 0.3333, 0.1079], ["Si", 0.0, 0.6667, 0.1079], ["Si", 0.0, 0.1667, 0.1079], ["C", 0.1667, 0.6667, 0.1215], ["C", 0.3333, 0.0, 0.1215], ["C", 0.1667, 0.1667, 0.1215], ["C", 0.3333, 0.5, 0.1215], ["C", 0.5, 0.8333, 0.1215], ["C", 0.5, 0.3333, 0.1215], ["C", 0.6667, 0.6667, 0.1215], ["C", 0.8333, 0.0, 0.1215], ["C", 0.6667, 0.1667, 0.1215], ["C", 0.8333, 0.5, 0.1215], ["C", 0.0, 0.8333, 0.1215], ["C", 0.0, 0.3333, 0.1215], ["Si", 0.1667, 0.6667, 0.1619], ["Si", 0.3333, 0.0, 0.1619], ["Si", 0.1667, 0.1667, 0.1619], ["Si", 0.3333, 0.5, 0.1619], ["Si", 0.5, 0.8333, 0.1619], ["Si", 0.5, 0.3333, 0.1619], ["Si", 0.6667, 0.6667, 0.1619], ["Si", 0.8333, 0.0, 0.1619], ["Si", 0.6667, 0.1667, 0.1619], ["Si", 0.8333, 0.5, 0.1619], ["Si", 0.0, 0.8333, 0.1619], ["Si", 0.0, 0.3333, 0.1619], ["C", 1.0, 0.5, 0.1753], ["C", 0.1667, 0.8333, 0.1753], ["C", 0.0, 0.0, 0.1753], ["C", 0.1667, 0.3333, 0.1753], ["C", 0.3333, 0.6667, 0.1753], ["C", 0.3333, 0.1667, 0.1753], ["C", 0.5, 0.5, 0.1753], ["C", 0.6667, 0.8333, 0.1753], ["C", 0.5, 1.0, 0.1753], ["C", 0.6667, 0.3333, 0.1753], ["C", 0.8333, 0.6667, 0.1753], ["C", 0.8333, 0.1667, 0.1753], ["Si", 1.0, 0.5, 0.2159], ["Si", 0.1667, 0.8333, 0.2159], ["Si", 0.0, 0.0, 0.2159], ["Si", 0.1667, 0.3333, 0.2159], ["Si", 0.3333, 0.6667, 0.2159], ["Si", 0.3333, 0.1667, 0.2159], ["Si", 0.5, 0.5, 0.2159], ["Si", 0.6667, 0.8333, 0.2159], ["Si", 0.5, 1.0, 0.2159], ["Si", 0.6667, 0.3333, 0.2159], ["Si", 0.8333, 0.6667, 0.2159], ["Si", 0.8333, 0.1667, 0.2159], ["C", 0.1667, 0.6667, 0.2294], ["C", 0.3333, 0.0, 0.2294], ["C", 0.1667, 0.1667, 0.2294], ["C", 0.3333, 0.5, 0.2294], ["C", 0.5, 0.8333, 0.2294], ["C", 0.5, 0.3333, 0.2294], ["C", 0.6667, 0.6667, 0.2294], ["C", 0.8333, 0.0, 0.2294], ["C", 0.6667, 0.1667, 0.2294], ["C", 0.8333, 0.5, 0.2294], ["C", 0.0, 0.8333, 0.2294], ["C", 0.0, 0.3333, 0.2294], ["H", 0.1667, 0.6667, 0.2523], ["H", 0.3333, 0.0, 0.2523], ["H", 0.1667, 0.1667, 0.2523], ["H", 0.3333, 0.5, 0.2523], ["H", 0.5, 0.8333, 0.2523], ["H", 0.5, 0.3333, 0.2523], ["H", 0.6667, 0.6667, 0.2523], ["H", 0.8333, 0.0, 0.2523], ["H", 0.6667, 0.1667, 0.2523], ["H", 0.8333, 0.5, 0.2523], ["H", 0.0, 0.8333, 0.2523], ["H", 0.0, 0.3333, 0.2523], ["O", 0.3396, 0.6542, 0.9642], ["O", 0.3366, 0.722, 0.9085], ["Si", 0.3714, 0.4807, 0.875], ["Nd", 0.5802, 0.3915, 0.6612], ["O", 0.9065, 0.3295, 0.9213], ["O", 0.3519, 0.3303, 0.6846], ["Si", 0.1231, 0.6197, 0.7096], ["Si", 0.8986, 0.5548, 0.8156], ["Nd", 0.382, 0.8704, 0.8104], ["Nd", 0.1739, 0.1748, 0.6523], ["Nd", 0.524, 0.6923, 0.9306], ["O", 0.9655, 0.8845, 0.8269], ["Si", 0.4971, 0.4808, 0.7626], ["O", 0.0425, 0.2509, 0.6824], ["O", 0.0665, 0.6093, 0.8916], ["O", 0.6826, 0.8477, 0.9639], ["O", 0.6919, 0.332, 0.964], ["O", 0.3361, 0.0124, 0.9177], ["O", 0.1844, 0.8564, 0.9644], ["O", 0.3469, 0.1511, 0.9649], ["O", 0.4011, 0.3185, 0.7473], ["Nd", 0.1531, 0.4807, 0.9346], ["O", 0.3577, 0.7565, 0.7648], ["O", 0.5075, 0.9593, 0.6954], ["Nd", 0.9563, 0.7491, 0.6559], ["Nd", 0.2003, 0.3329, 0.7184], ["Nd", 0.8764, 0.3336, 0.765], ["O", 0.8036, 0.5713, 0.8412], ["O", 0.8433, 0.1925, 0.8615], ["O", 0.961, 0.1509, 0.7438], ["O", 0.4585, 0.1349, 0.7733], ["O", 0.3558, 0.1912, 0.6243], ["O", 0.1507, 0.3192, 0.9642], ["Nd", 0.8585, 0.6563, 0.7347], ["Si", 0.3323, 0.9984, 0.9516], ["Nd", 0.9547, 0.3695, 0.6546], ["O", 0.9735, 0.5096, 0.7263], ["O", 0.3512, 0.668, 0.6218], ["O", 0.988, 0.863, 0.7081], ["Si", 0.4937, 0.6674, 0.6355], ["O", 0.2501, 0.0597, 0.7313], ["Nd", 0.771, 0.7634, 0.8599], ["O", 0.2309, 0.5163, 0.8711], ["O", 0.6406, 0.8061, 0.6209], ["O", 0.6519, 0.9096, 0.9068], ["O", 0.5264, 0.6261, 0.8734], ["O", 0.7385, 0.9361, 0.8319], ["O", 0.8017, 0.6498, 0.6214], ["Si", 0.0655, 0.8542, 0.805], ["O", 0.9961, 0.8487, 0.7735], ["O", 0.5066, 0.9813, 0.6245], ["O", 0.3067, 0.8007, 0.8579], ["Nd", 0.5027, 0.9771, 0.8901], ["O", 0.7747, 0.5717, 0.6857], ["O", 0.8889, 0.8467, 0.9029], ["O", 0.8024, 0.1618, 0.9638], ["O", 0.1498, 0.3377, 0.6237], ["O", 0.3754, 0.532, 0.7578], ["Si", 0.1598, 0.9229, 0.7098], ["O", 0.8214, 0.66, 0.9658], ["Nd", 0.3524, 0.2284, 0.8113], ["O", 0.2364, 0.9709, 0.8101], ["O", 0.6213, 0.5968, 0.7417], ["O", 0.5035, 0.7192, 0.6681], ["Si", 0.7462, 0.0931, 0.8349], ["Si", 0.4128, 0.1707, 0.7434], ["Nd", 0.5198, 0.3499, 0.9295], ["O", 0.0054, 0.5272, 0.6207], ["O", 0.8316, 0.5075, 0.7832], ["O", 0.137, 0.2013, 0.8016], ["Si", 0.8046, 0.0376, 0.7301], ["Si", 0.2839, 0.5917, 0.7768], ["O", 0.8384, 0.1699, 0.623], ["O", 0.473, 0.9939, 0.9651], ["O", 0.7378, 0.5075, 0.9075], ["O", 0.0097, 0.5247, 0.9644], ["Nd", 0.7037, 0.9957, 0.6546], ["O", 0.5077, 0.4975, 0.9635], ["O", 0.7252, 0.1423, 0.73], ["O", 0.577, 0.0591, 0.839], ["O", 0.3234, 0.3535, 0.8515], ["O", 0.0594, 0.7014, 0.8117], ["O", 0.4955, 0.5222, 0.6244], ["O", 0.1784, 0.7862, 0.7214], ["O", 0.0933, 0.6272, 0.6754], ["Nd", 0.9557, 0.7081, 0.9286], ["O", 0.0009, 0.9879, 0.964], ["O", 0.2517, 0.5814, 0.7126], ["O", 0.6381, 0.2013, 0.9167], ["O", 0.1642, 0.8305, 0.623], ["Nd", 0.3209, 0.8366, 0.6558], ["O", 0.118, 0.4567, 0.7742], ["Si", 0.7632, 0.2607, 0.9417], ["Nd", 0.5119, 0.75, 0.7226], ["Nd", 0.1164, 0.3743, 0.8262], ["O", 0.8282, 0.1737, 0.8043], ["O", 0.6771, 0.3391, 0.6236], ["Nd", 0.8697, 0.017, 0.9305], ["O", 0.5189, 0.455, 0.7949], ["O", 0.7643, 0.9526, 0.7001], ["O", 0.7139, 0.9114, 0.7539], ["O", 0.9835, 0.9773, 0.6258], ["O", 0.2135, 0.963, 0.6769], ["O", 0.5283, 0.2078, 0.7169], ["O", 0.3094, 0.6082, 0.8111], ["Nd", 0.8389, 0.4066, 0.8769], ["Nd", 0.9044, 0.002, 0.7903], ["O", 0.9399, 0.4398, 0.8292], ["Si", 0.613, 0.1288, 0.704], ["Si", 0.2324, 0.6698, 0.8803], ["O", 0.3597, 0.4313, 0.9088], ["O", 0.7053, 0.2147, 0.6763]]}, "definitions": "The barrier for holes is the channel's valence edge less the insulator's, and that for electrons is the insulator's conduction edge less the channel's. By our own rule, the glass's valence edge passes over one filled level for every 20 anions, which in oxides usually puts it 0.2 to 0.7 eV under the highest, and with nitrogen can put it further. Its conduction edge passes over up to as many empty levels that are spread over fewer than ten atoms.", "run_times": ["r²SCAN and HSE06 on the channel's crystal in our DFT code (8 atoms): 8 s on 16 vCPUs (Intel Xeon).", "melt, quench and vibrations of the glass with PET-MAD, 6 runs (100 atoms): 1,886 to 2,344 s each on 4 vCPUs (AMD EPYC).", "r²SCAN relaxation of the glass in our DFT code, 6 runs (100 atoms): 106 to 655 s each on 16 vCPUs (AMD EPYC, Intel Xeon).", "levels of the glass in our DFT code, once with HSE06 and twice with dielectric-dependent PBE0, 6 runs (100 atoms): 160 to 350 s each on 16 vCPUs (AMD EPYC, Intel Xeon).", "melt and quench of the insulator on the channel with PET-MAD, 10 runs (280 atoms): 775 to 2,357 s each on 16 vCPUs (AMD EPYC, Intel Xeon).", "r²SCAN relaxation of the stack in our DFT code, 10 runs (376 atoms): 218 to 390 s each on 16 vCPUs (AMD EPYC, Intel Xeon)."]}